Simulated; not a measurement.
{"formula": "MoBr2Cl2", "space_group": "C2/m", "property": "a calculation that gave no result", "of": {"calculation": "magnetocrystalline anisotropy", "settings": {"functional": "r2SCAN", "self-consistent": false}}, "method": {"name": "magnetocrystalline anisotropy, for the crystal as relaxed in r²SCAN+U+rVV10 (U = 2.7 eV on Mo)", "program": "dft"}, "notes": ["The remaining notes are on the crystal's structure and ground state.", "r²SCAN+U+rVV10 can choose the wrong magnetic order, or give one to a crystal that really has none.", "With a U, an order of the d orbitals can distort a crystal far more than it really does."], "caution": "The crystal's structure or ground state is in some doubt; see the notes after the results.", "structure": {"cell": {"a": 11.422, "b": 8.09, "c": 7.485, "beta": 129.23}, "sites": [["Mo", "4i", -0.0003, 0, -0.247], ["Br", "4i", 0.208, 0, 0.2043], ["Br", "4i", 0.2022, 0, 0.6988], ["Cl", "8j", -0.0001, 0.2862, 0.2466]], "relaxed_in": "r²SCAN+U+rVV10 (U = 2.7 eV on Mo)", "starting_structure": "a calculated one from the Open Quantum Materials Database"}, "ground_state": {"method": "r²SCAN+U+rVV10", "program": "dft", "energy_above_hull_meV_per_atom": 116, "magnetic_order": "antiferromagnetic"}, "notes_on_the_results": {"notes": ["The anisotropy is not settled, since second variation couldn't be solved, and self-consistent runs alone aren't made for an order of so low a symmetry. The finest k-mesh has 32 points, with a smearing of 0.05 eV.", "The remaining notes are on the crystal's structure and ground state.", "A U works against bonds between atoms of Mo or W, and favours moments in their place. In this crystal, atoms of Mo or W have moments, and their polyhedra share edges or faces. Not all such neighbours really bond. But if these do, their moments, their couplings and the gap may be false, and a form with shorter bonds may be more stable.", "The gap in r²SCAN+U+rVV10 may be too narrow, but a U on Mo or W can also open a gap in a crystal that is really a metal."]}, "run_times": {"this_calculation": ["r²SCAN single point with force-theorem magnetic anisotropy, stopped by an error (20 atoms, 32 k-points, spin-polarised): 2.0 min on 16 vCPUs (Intel Xeon).", "r²SCAN single point (20 atoms, 32 k-points, spin-polarised): 75 s on 16 vCPUs (Intel Xeon).", "pymatgen, Ewald sums of magnetic dipoles: 1 s on 4 vCPUs (AMD EPYC).", "Together these used 53 vCPU-minutes."]}}